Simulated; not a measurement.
{"material": "amorphous Y₄₅Si₄₃Mg₁₂ oxide", "family": "silicate, aluminate and oxynitride glasses", "design": {"Al": 0, "Mg": 12, "Sr": 0, "La": 0, "Y": 45, "Sc": 0, "Ta": 0, "Ti": 0, "nitrogen": 0}, "nominal_atomic_percent": {"Y": 16.95, "Si": 16.2, "Mg": 4.52, "O": 62.34}, "method": "A learned potential (a NEP fitted to r²SCAN) cooled 16 melts of about 401 atoms from 3768 K at 7 K/ps in LAMMPS. Anions were kept from pairing in the melts, and any percentage of N in the name is of the anions. The densities and neighbours are the potential's, at 300 K, over the 16 that stayed amorphous. The mean coordination counts the anions around a cation, which lie within 2.7 Å of Mg, 2.1 Å of Si and 3 Å of Y. The neighbours are counted in the same way. The rest are means over small cells, which the potential quenched faster. r²SCAN in the DFT code relaxed the atoms without spin, in a cell whose volume the potential had set, and HSE06 was run on the result. A gap lies between a cell's highest filled and lowest empty levels at Γ, so tail and defect states count. The formation energy is from the elements' crystals and O₂ and N₂ molecules, with no correction. The quench is many orders of magnitude faster than any real melt's, and the glass has no hydrogen or pores, so a deposited film may be denser or lighter. This composition may crystallise or unmix when it is really melted.", "check_against_measurements": {"summary": "This method's density was compared with 56 measurements on bulk silicate, aluminate and oxynitride glasses, of which 23 were new after the potential's last refit. It was 4% low on average and 11% low at worst, in the only glass with Ta, and a change between two glasses was off by 3.7% (root mean square). Only one glass had Ti, and every one with nitrogen also had Mg, Sr, Sc, Y or La. The number density is the same quantity over the known mean mass, so it has the same errors. No deposited film was compared, and nor was any gap, formation energy or coordination number.", "properties": {"density": {"bar": "met", "least_change_taken_as_resolved": "8%"}, "number density": {"bar": "met", "least_change_taken_as_resolved": "8%"}}}, "density_g_per_cm3": {"mean": 3.851, "standard_error": 0.011}, "atoms_per_nm3": {"mean": 75.573, "standard_error": 0.222}, "mean_coordination": {"mean": 5.323, "standard_error": 0.013}, "formation_energy_ev_per_atom": {"mean": -3.339, "standard_error": 0.006}, "r2scan_gap_ev": {"mean": 4.418, "standard_error": 0.075}, "hse06_gap_ev": {"mean": 5.453, "standard_error": 0.077}, "each_glass_density_g_per_cm3": [3.952, 3.881, 3.819, 3.889, 3.83, 3.854, 3.822, 3.842, 3.854, 3.887, 3.868, 3.809, 3.872, 3.851, 3.74, 3.853], "neighbours": {"Mg": {"O": {"number": 4.952, "distance_angstrom": 2.09}}, "Si": {"O": {"number": 4.004, "distance_angstrom": 1.637}}, "Y": {"O": {"number": 6.683, "distance_angstrom": 2.37}}}, "small_cells": {"asked": 6, "relaxed": 6, "with_hse06": 6, "whose_relaxation_ended_early": 0, "with_crystalline_order": 0}, "run_times": ["a learned potential's quench at 7 K/ps in LAMMPS, 4 melts to a run, 4 runs (401 atoms): 2,889 to 3,642 s each on 4 vCPUs (AMD EPYC, Intel Xeon).", "a learned potential's quench of 6 small cells in LAMMPS (82 atoms): 211 s on 4 vCPUs (AMD EPYC).", "r²SCAN relaxation, 6 runs (80 to 83 atoms): 26 to 67 s each on 16 vCPUs (AMD EPYC, Intel Xeon).", "r²SCAN single point, 6 runs (80 to 83 atoms): 6 to 21 s each on 16 vCPUs (AMD EPYC, Intel Xeon).", "HSE06 single point, 6 runs (80 to 83 atoms): 11 to 48 s each on 16 vCPUs (AMD EPYC, Intel Xeon)."]}